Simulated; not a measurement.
{"formula": "Hf4Rh5In", "space_group": "P4/mmm", "property": "orbital make-up of the electronic states", "method": {"name": "r²SCAN, with Löwdin's projections of the states", "program": "our DFT code", "known_error": "In our tests on 61 crystals, our DFT code and VASP agreed within 0.05 eV on a centre and 1 point on a share nine times in ten, but another choice of orbitals often changes a share by 10 to 60% of itself, and typically moves a centre by 0.1 eV, or by 0.3 for an early metal's d and 0.7 for a metal's p."}, "notes": ["Our DFT code projects the states on free atoms' orbitals, made orthogonal by Löwdin's method, and our own script averages over energy, so counts and shares are approximate.", "A shell's centre is the mean energy of the middle 80% of its filled states, over all its element's atoms, and its marks are the means around their 10% and 90% points. Its count includes its share of the bonds, so a formally empty shell has one too.", "Energies are from the Fermi level, and states are counted down to −12 eV, or −17 for Hf 5d, In 5s and In 5p. A shell may have gaps between its marks, so its centre is a mean and needn't be a level. Weight in a distant band can pull a mark far out, and the centre too.", "Densities of states are of both spins, and are converged to about 5%, except beside narrow peaks and in dips. Those at the Fermi level are averaged over about 0.1 eV, so beside a steep edge they take in its tail.", "The rest of the states lies in shells that aren't named, such as most elements' outer s, or in no orbital, as between the atoms. Most metals' empty p shells aren't projected on, so their neighbours' counts and shares take in part of that weight.", "These states are calculated without spin–orbit coupling, which would split Hf 5d and In 5p."], "structure": {"cell": {"a": 3.319, "c": 15.534}, "sites": [["Hf", "2g", 0, 0, 0.1003], ["Hf", "2g", 0, 0, 0.3034], ["Rh", "1c", 0.5, 0.5, 0], ["Rh", "2h", 0.5, 0.5, 0.2006], ["Rh", "2h", 0.5, 0.5, 0.3965], ["In", "1b", 0, 0, 0.5]], "relaxed_in": "r²SCAN", "starting_structure": "a calculated one from the Alexandria database"}, "values": {"filled_shells": {"Hf 5d": {"electrons_per_atom": 2.8, "centre_eV": -3.36, "lower_mark_eV": -5.2, "upper_mark_eV": -0.7}, "Rh 4d": {"electrons_per_atom": 8.3, "centre_eV": -3.31, "lower_mark_eV": -4.9, "upper_mark_eV": -1.7}, "In 5s": {"electrons_per_atom": 1.1, "centre_eV": -6.94, "lower_mark_eV": -9.1, "upper_mark_eV": -2.7}, "In 5p": {"electrons_per_atom": 2.1, "centre_eV": -4.02, "lower_mark_eV": -7.3, "upper_mark_eV": -1.1}}, "states_at_the_fermi_level_per_eV_per_atom": 0.64, "mean_states_per_eV_per_atom_in_ranges_from_the_fermi_level": {"−1.5 to 0 eV": 0.41, "−0.3 to 0 eV": 0.6, "0 to 0.3 eV": 0.79, "0 to 1.5 eV": 0.91}, "shares_at_the_fermi_level_percent": {"Hf 5d": 41, "Rh 4d": 40, "In 5p": 4, "In 5s": 2, "the rest": 14}, "states_at_the_fermi_level_per_eV_per_atom_of_its_element": {"Hf 5d": 0.65, "Rh 4d": 0.51, "In 5s": 0.1, "In 5p": 0.26}}, "ground_state": {"method": "r²SCAN", "program": "our DFT code", "energy_above_hull_meV_per_atom": 65, "magnetic_order": "none"}, "notes_on_the_results": {"notes": ["Within 1.5 eV of the Fermi level the density of states, per eV and atom and averaged over about 0.1 eV, is highest (1.07) at +0.90 eV. Within 1.5 eV of the Fermi level it is lowest (0.25) at −1.05 eV."]}, "run_times": {"this_property": ["Our DFT code, r²SCAN single point with density of states (10 atoms, 363 k-points, 2,000-point k-mesh for the density of states): 17 s on 16 vCPUs (AMD EPYC)."]}}